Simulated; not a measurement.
{"formula": "Lu4Zr3O12", "space_group": "P1", "property": "point defect", "of": {"defect": "Nb on Zr's site", "site": ["Zr", "1a", 0.3924, 0.6916, 0.8607]}, "method": {"name": "HSE06 supercell at one k-point, with the atoms held where r²SCAN left them after a search in PBEsol, and corrected for its size", "program": "VASP 6.6.1, with our DFT code for the band gap and the permittivities, and pydefect 0.10.1 for the correction"}, "notes": ["VASP then ran HSE06 on five of the defect's structures and on the perfect cell, with the atoms held. Those are the states that were stable in r²SCAN or might become so, with any other spin that lay lowest in PBEsol but that neither of the two could hold, and the hybrid hasn't tested any other charge. The valence-band top is the perfect cell's highest level, moved by r²SCAN's step from its k-point to the true top, and the gap of 6.0 eV is HSE06's by our DFT code.", "Where Nb has a partly filled d or f shell, its levels are less sure, since its structures and spins come from semilocal functionals, and a hybrid too can misplace such a shell.", "Each charge's spin was chosen at a k-point that splits degenerate levels, and in PBEsol unless another came close there, so a higher one may be the true one. Only the nearest neighbours are listed, so longer bonds may be left out.", "The remaining notes are on the crystal's structure and ground state.", "The gap in r²SCAN is typically 20 to 30% too narrow, by our tests."], "caution": "Some of these results are doubtful; see the notes after them.", "structure": {"cell": {"a": 6.299, "b": 6.316, "c": 6.323, "alpha": 99.11, "beta": 99.59, "gamma": 99.35}, "sites": [["Lu", "1a", 0, 0, 0], ["Lu", "1a", 0.0888, 0.5499, 0.2497], ["Lu", "1a", 0.5334, 0.2961, 0.1751], ["Lu", "1a", 0.7014, 0.8251, 0.469], ["Zr", "1a", 0.2505, 0.0791, 0.5487], ["Zr", "1a", 0.3924, 0.6916, 0.8607], ["Zr", "1a", 0.7807, 0.3843, 0.7216], ["O", "1a", 0.0733, 0.5954, 0.9026], ["O", "1a", 0.2138, 0.256, 0.2942], ["O", "1a", 0.3155, 0.7618, 0.544], ["O", "1a", 0.3358, 0.0069, 0.9359], ["O", "1a", 0.4482, 0.3698, 0.7642], ["O", "1a", 0.4697, 0.6304, 0.1752], ["O", "1a", 0.5707, 0.1211, 0.4586], ["O", "1a", 0.7136, 0.7542, 0.8036], ["O", "1a", 0.817, 0.5025, 0.442], ["O", "1a", 0.8163, 0.2733, 0.0268], ["O", "1a", 0.9744, 0.125, 0.6782], ["O", "1a", 0.9806, 0.8699, 0.2945]], "relaxed_in": "r²SCAN", "starting_structure": "a guess, made by putting other elements into another crystal's structure, and relaxing or resizing it with learned potentials"}, "values": {"host_band_gap_eV": 5.95, "stable_charges": [1, 0, -1, -3], "further_charges_may_be_stable": true, "transition_levels": [{"charges": "+1/0", "above_valence_band_eV": 3.89, "below_conduction_band_eV": 2.07}, {"charges": "0/-1", "above_valence_band_eV": 4.89, "below_conduction_band_eV": 1.07}, {"charges": "-1/-3", "above_valence_band_eV": 5.41, "below_conduction_band_eV": 0.54}]}, "ground_state": {"method": "r²SCAN", "program": "our DFT code", "energy_above_hull_meV_per_atom": 0, "magnetic_order": "none"}, "notes_on_the_results": {"notes": ["Charges from +1 to −3 were calculated, in a supercell of 76 atoms whose images lie 9.6 Å apart. There, at one mean-value k-point, away from Γ, VASP relaxed 23 defect structures with PBEsol, and then, with r²SCAN, the best at each charge that the defect held. A relaxation stops, often at its first step in the second functional, once it is predicted to gain under 4 meV more in the first or 8 meV in the second, and that gain is counted. One that runs out of steps may have up to 50 meV left. The size correction (after Kumagai and Oba) uses a static permittivity of 19 to 23 by axis. Of three sites it is on the one that is lowest at a charge of +1, by 0.32 and 0.35 eV in PBEsol. Its other charges were started only there, and on another site its levels may differ.", "As the Fermi level rises through the gap, the defect's charge goes from +1 to 0, then −1, then −3. (+1/0) lies 3.89 eV above the valence-band top and 2.07 eV below the conduction-band bottom. (0/−1) lies 4.89 eV above the valence-band top and 1.07 eV below the conduction-band bottom. (−1/−3) lies 5.41 eV above the valence-band top and 0.54 eV below the conduction-band bottom. It takes more than one electron at once, but there the charge −2 lies 0.03 eV higher, so near that a negative U isn't shown.", "Counting from the valence-band top, the study from r²SCAN's energies, in the same gap, has (+1/0) at 4.00 eV; (0/−1) at 4.89 eV; (−1/−2) at 5.26 eV; (−2/−3) at 5.32 eV.", "At a charge of +1, it has 6 O at 1.97 to 2.07 Å, where Zr had 6 O at 2.07 to 2.13 Å. At a charge of 0, with one unpaired electron and 91% of the atoms' spin on one Nb, it has 6 O at 2.06 to 2.12 Å, where Zr had 6 O at 2.07 to 2.13 Å. At a charge of −1, with two unpaired electrons and 90% of the atoms' spin on one Nb, it has 6 O at 2.12 to 2.22 Å, where Zr had 6 O at 2.07 to 2.13 Å. At a charge of −3, with two unpaired electrons and 87% of the atoms' spin on one Nb, it has 6 O at 2.17 to 2.37 Å, where Zr had 6 O at 2.07 to 2.13 Å, and lies 0.4 Å off the site.", "In r²SCAN another spin lay about as low at a charge of −3. The hybrid may not have been run with that spin, so such a charge may be more stable than it seems here.", "In the study in r²SCAN, the last electron at a charge of −3 is bound hardly more deeply, if at all, than one that traps itself in the perfect crystal, which gains 0.72 eV with its self-interaction avoided. So it may belong or pass to the host, and that charge may not be stable. HSE06 often makes so wide a gap too narrow, by a few tenths of an eV or, in the widest, by over 2 eV, so levels may lie further from one edge or both than is given, and one just inside the true gap may be missed.", "Another form of this crystal is 2 meV per atom lower, so this one may be unstable to a distortion that this supercell can't hold."], "on_the_method": {"known_error": "Twenty donors' levels were 0.13 eV from measured ones on average, but the eight deeper than 0.1 eV were 0.3 off and the worst 1.2."}}, "run_times": {"this_property": ["Our DFT code, r²SCAN single point (19 atoms, 48 k-points): 23 s on 4 vCPUs (AMD EPYC).", "Our DFT code, HSE06 single point with band energies (19 atoms, 3×3×3 k-mesh, bands at 9 k-points): 3.9 min on 16 vCPUs (AMD EPYC).", "Our DFT code, r²SCAN single point with band energies (19 atoms, 100 k-points, bands at 4 k-points): 18 s on 16 vCPUs (AMD EPYC).", "Our DFT code, r²SCAN DFPT Γ-point phonons, permittivity and Born charges with their ground state (19 atoms, 48 k-points, further k-points of its own for the field's response): 88 s on 16 vCPUs (AMD EPYC).", "pydefect, finite-size charge corrections, 29 runs: 2 to 4 s each on 4 vCPUs, summing to 75 s.", "Its runs, timed or not, include those on the perfect crystal, and the semilocal search for the defect's structures."]}}